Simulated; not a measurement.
{"formula": "YTiFe4", "space_group": "F-43m", "property": "magnetic moments under pressure", "method": {"name": "r²SCAN, from cells of slightly less and more volume with the shape and atoms relaxed, at 0 K", "program": "dft", "known_error": "In our tests of r²SCAN on three strongly magnetic metals, the net moment's fall with pressure was within 12% of the measured one in two of them, but three times too small in YFe₂, and in 29 crystals whose d ln m/d ln V was 1 or more, another meta-GGA found no magnetic order in half, and typically differed by a factor of two in the rest."}, "notes": ["The remaining notes are on the crystal's structure and ground state.", "r²SCAN puts the magnetic metals Cr, Fe and Co too low in energy beside many of their compounds, so one that has been made can seem unstable, most of all where that element is among its competing phases.", "r²SCAN can give a metal moments that are too large, or that the real one lacks, and can choose the wrong order."], "values": {"log_moment_slope_with_log_volume": 0.85, "hydrostatic_bulk_modulus_GPa": 120}, "structure": {"cell": {"a": 7.125}, "sites": [["Y", "4a", 0, 0, 0], ["Ti", "4c", 0.25, 0.25, 0.25], ["Fe", "16e", 0.6248, 0.6248, 0.6248]], "relaxed_in": "r²SCAN", "starting_structure": "a calculated one from the Alexandria database"}, "ground_state": {"method": "r²SCAN", "program": "dft", "energy_above_hull_meV_per_atom": 37, "magnetic_order": "ferrimagnetic"}, "notes_on_the_results": {"notes": ["With 2% less and more volume (steps of 0.02 in ln V), and the shape and atoms relaxed, in the same magnetic order, the pressure changes by +2.48 and −2.30 GPa, which is a bulk modulus of 120 GPa.", "The integral of the spin density's size, which is 2.36 μB per atom, changes by −1.73% when squeezed and by +1.67% when stretched, so d ln m/d ln V is 0.85. The net moment changes by −0.046 and +0.038 μB per formula unit."]}, "run_times": {"this_property": ["r²SCAN relaxation in a fixed cell, 3 runs (6 atoms, 1,024 k-points, spin-polarised): from 5 s (1 step) to 18 s (3 steps) on 16 vCPUs, summing to 32 s."]}}